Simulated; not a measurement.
{"formula": "Sr2CuGe", "space_group": "P2_1/m", "property": "relaxed structure and formation energy", "method": {"name": "r²SCAN", "program": "dft", "known_error": "On alloys and other crystals with few anions or none in our tests, it missed measured formation enthalpies by 0.05 eV per atom and volumes by 1.5% on average. Its competing phases and elements may have used any of our builds. Put on one zero, their energies agreed within 0.13 meV per atom in nine of ten, but about one magnetic run in fifty ended in another state."}, "notes": ["A learned potential took the relaxation's first steps, and DFT finished it. No distortion of lower symmetry was looked for, except any that an order of spins or orbitals brings, so the crystal may be unstable against one.", "The hull is built from a list of measured and predicted phases of these elements, in the same method. Most of those were relaxed by a learned potential and then loosely by DFT, which in a few left the potential's cell as it was.", "In our tests the cohesive energies of 22 transition metals missed by 0.4 eV per atom on average, and a compound carries its elements' errors in proportion.", "The states at the Fermi level are averaged over about 0.1 eV.", "A label such as Sr1 counts that element's sites, in the structure's order.", "The formation energy is relative to fcc Sr (ferromagnetic in r²SCAN, unlike the real metal; the moments lower that metal by about 8 meV per Sr atom), fcc Cu and diamond Ge.", "Our list of phases has no other structure of this formula, so none was compared."], "caution": "Some of these results are doubtful; see the notes after them.", "values": {"formation_energy_eV_per_atom": -0.392, "energy_above_hull_meV_per_atom": 95, "cohesive_energy_eV_per_atom": 3.23, "band_gap_eV": 0.0, "states_at_fermi_level_per_eV_per_atom": 0.42, "unenhanced_sommerfeld_coefficient_mJ_per_K2_per_mol_of_atoms": 0.99, "density_g_per_cm3": 4.43, "volume_Å3_per_atom": 29.2, "magnetic_order": "ferromagnetic", "kind_of_order_is_decided_in_this_method": false, "net_moment_μB_per_formula_unit": 0.35, "dimensions_of_bonding": 3, "is_polar": false, "nearest_neighbours_Å": {"Cu–Ge": 2.49, "Sr–Cu": 3.05}, "neighbours": {"Sr1": "3 Cu (1 at 3.08 and 2 at 3.36 Å) and 4 Ge (1 at 3.24, 2 at 3.32 and 1 at 3.43 Å)", "Sr2": "4 Cu (1 at 3.05, 2 at 3.34 and 1 at 3.91 Å), 3 Ge (1 at 3.21 and 2 at 3.34 Å) and 2 Sr at 3.86 Å", "Cu": "2 Ge at 2.49 Å (126° apart) and 7 Sr (6 at 3.05 to 3.36 and 1 at 3.91 Å)", "Ge": "2 Cu at 2.49 Å (126° apart) and 7 Sr at 3.21 to 3.43 Å"}, "lowest_mixture_of_other_formulas": [{"formula": "Sr2Ge", "space_group": "Pnma", "share_of_atoms": 0.75, "formation_energy_eV_per_atom": -0.649, "structure_is_from": "the Materials Project"}, {"formula": "Cu", "share_of_atoms": 0.25}], "energy_above_that_mixture_meV_per_atom": 95}, "structure": {"cell": {"a": 6.279, "b": 4.433, "c": 8.921, "beta": 109.81}, "sites": [["Sr", "2e", 0.2064, 0.25, 0.4199], ["Sr", "2e", 0.7098, 0.25, 0.9407], ["Cu", "2e", 0.2003, 0.25, 0.7637], ["Ge", "2e", 0.6574, 0.25, 0.286]], "relaxed_in": "r²SCAN", "before_relaxation": {"source": "a calculated one from the Alexandria database", "space_group": "P2_1/m", "cell": {"a": 6.222, "b": 4.482, "c": 8.924, "beta": 109.08}, "sites": [["Sr", "2e", 0.2095, 0.25, 0.4232], ["Sr", "2e", 0.7113, 0.25, 0.9358], ["Cu", "2e", 0.1898, 0.25, 0.7693], ["Ge", "2e", 0.6591, 0.25, 0.2838]]}}, "notes_on_the_results": {"notes": ["The magnetic order is undecided, since no order with opposed spins was tried. DFT often gives a metal weak moments that the real one lacks, so this one's may not be real."]}, "run_times": {"relaxation_and_ground_state": ["The learned potential PET-MAD, first guess at the structure, which DFT may not use (8 atoms): 13 s on 4 vCPUs (AMD EPYC).", "r²SCAN single point, 4 runs (8 atoms): from 18 s (150 k-points, light settings) to 25 s (150 k-points, spin-polarised, light settings) on 4 vCPUs (AMD EPYC), summing to 87 s.", "r²SCAN single point, 2 runs (8 atoms, 378 k-points): 12 s and 26 s (spin-polarised) on 16 vCPUs (AMD EPYC).", "r²SCAN relaxation, 2 runs (8 atoms, 168 k-points): 14 s (5 steps) and 23 s (spin-polarised, 6 steps) on 16 vCPUs (AMD EPYC).", "r²SCAN single point with band energies (8 atoms, 378 k-points, bands at 272 k-points, spin-polarised): 37 s on 16 vCPUs (AMD EPYC).", "Together these used 37 vCPU-minutes."]}}